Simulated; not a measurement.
{"formula": "La3BiNTe", "space_group": "P2_1/m", "property": "relaxed structure and formation energy", "method": {"name": "r²SCAN+rVV10", "program": "dft"}, "notes": ["A learned potential took the relaxation's first steps, and DFT finished it. No distortion of lower symmetry was looked for, except any that an order of spins or orbitals brings, so the crystal may be unstable against one.", "The values with spin–orbit coupling rest on a further run, with no atom moved. All the others leave it out.", "The hull is built from a list of measured and predicted phases of these elements, in the same method. Most of those were relaxed by a learned potential and then loosely by DFT, which in a few left the potential's cell as it was.", "Without spin–orbit coupling, which lowers free atoms of Tl, Pb, Bi and Po, the cohesive energy is too high.", "The states at the Fermi level are averaged over about 0.1 eV.", "A label such as La1 counts that element's sites, in the structure's order.", "The formation energy is relative to double hcp La, rhombohedral Bi, N₂ molecules and trigonal Te.", "Our list of phases has no other structure of this formula, so none was compared."], "values": {"formation_energy_eV_per_atom": -1.516, "energy_above_hull_meV_per_atom": 111, "cohesive_energy_eV_per_atom": 5.27, "band_gap_eV": 0.0, "states_at_fermi_level_per_eV_per_atom": 0.48, "unenhanced_sommerfeld_coefficient_mJ_per_K2_per_mol_of_atoms": 1.13, "density_g_per_cm3": 6.33, "volume_Å3_per_atom": 33.53, "magnetic_order": "none", "formation_energy_with_spin_orbit_eV_per_atom": -1.51, "band_gap_with_spin_orbit_eV": 0.0, "states_at_fermi_level_with_spin_orbit_per_eV_per_atom": 0.48, "dimensions_of_bonding": 3, "is_polar": false, "nearest_neighbours_Å": {"La–N": 2.24, "La–Te": 3.19, "La–Bi": 3.21}, "neighbours": {"La1": "1 N at 2.24 Å, 2 Te at 3.29 Å, 3 Bi (2 at 3.34 and 1 at 3.59 Å) and 3 La (1 at 3.78 and 2 at 3.91 Å)", "La2": "3 Te (1 at 3.19 and 2 at 3.24 Å) and 2 Bi at 3.21 Å [LaTe₃, with angles of 86 and 88°]", "La3": "3 N (1 at 2.32 and 2 at 2.49 Å), 1 Te at 3.41 Å, 5 La (2 at 3.62, 1 at 3.78 and 2 at 3.91 Å) and 2 Bi at 3.65 Å [1 more Bi at 4.38 Å]", "Bi": "7 La at 3.21 to 3.65 Å [1 more La at 4.38 Å]", "N": "4 La (1 at 2.24, 1 at 2.32 and 2 at 2.49 Å)", "Te": "6 La at 3.19 to 3.41 Å [TeLa₆ octahedron, angles 71 to 107°]"}, "lowest_mixture_of_other_formulas": [{"formula": "La2BiN", "space_group": "P4/nmm", "share_of_atoms": 0.667, "formation_energy_eV_per_atom": -1.521, "structure_is_from": "the Materials Project"}, {"formula": "LaTe", "space_group": "Fm-3m", "share_of_atoms": 0.333, "formation_energy_eV_per_atom": -1.842, "structure_is_from": "the Materials Project"}], "energy_above_that_mixture_meV_per_atom": 111}, "structure": {"cell": {"a": 9.615, "b": 4.395, "c": 9.646, "beta": 99.22}, "sites": [["La", "2e", 0.0984, 0.25, 0.3342], ["La", "2e", 0.5994, 0.25, 0.3296], ["La", "2e", 0.8489, 0.25, 0.9892], ["Bi", "2e", 0.1673, 0.25, 0.7117], ["N", "2e", 0.0819, 0.25, 0.0997], ["Te", "2e", 0.6467, 0.25, 0.6644]], "relaxed_in": "r²SCAN+rVV10", "before_relaxation": {"source": "a calculated one from the Alexandria database", "space_group": "P2_1/m", "cell": {"a": 9.668, "b": 4.412, "c": 9.747, "beta": 97.53}, "sites": [["La", "2e", 0.1027, 0.25, 0.3297], ["La", "2e", 0.6051, 0.25, 0.3491], ["La", "2e", 0.8522, 0.25, 0.9952], ["Bi", "2e", 0.1638, 0.25, 0.7062], ["N", "2e", 0.0818, 0.25, 0.096], ["Te", "2e", 0.6432, 0.25, 0.6796]]}}, "notes_on_the_results": {"notes": ["Through its 1 N and 2 Te, La1 shares edges with 3 La, and corners with 7 La (La–N/Te–La 84 to 178°). Through its 3 Te, La2 shares edges with 3 La, and corners with 9 La (La–Te–La 86 to 178°). Through its 3 N and 1 Te, La3 shares edges with 4 La, and corners with 6 La (La–N/Te–La 107 to 154°). That count leaves out Bi.", "No lower state came from starting with parallel or opposed spins."], "on_the_method": {"known_error": "On compounds with a large volume per atom in our tests, it missed measured formation enthalpies by 0.06 eV per atom and volumes by 1.7% on average. Its competing phases and elements may have used any of our builds. Put on one zero, their energies agreed within 0.13 meV per atom in nine of ten, but about one magnetic run in fifty ended in another state."}}, "run_times": {"relaxation_and_ground_state": ["The learned potential PET-MAD, first guess at the structure, which DFT may not use (12 atoms): 11 s on 4 vCPUs (AMD EPYC).", "r²SCAN+rVV10 single point (12 atoms, 30 k-points, spin-polarised): 2.1 min on 4 vCPUs (Intel Xeon).", "r²SCAN+rVV10 single point, 12 runs: from 8 s (12 atoms, 80 k-points, light settings) to 1.8 min (24 atoms, 48 k-points, spin-polarised, light settings) on 16 vCPUs, summing to 5.3 min.", "r²SCAN+rVV10 relaxation (12 atoms, 90 k-points, 8 steps): 27 s on 16 vCPUs (AMD EPYC).", "r²SCAN+rVV10 single point with band energies (12 atoms, 120 k-points, bands at 186 k-points): 33 s on 16 vCPUs (AMD EPYC).", "r²SCAN+rVV10 single point with density of states (12 atoms, 48 k-points, 384-point k-mesh for the density of states): 16 s on 16 vCPUs (AMD EPYC).", "r²SCAN+rVV10+SOC single point with density of states (12 atoms, 48 k-points, 384-point k-mesh for the density of states): 69 s on 16 vCPUs (AMD EPYC).", "Together these used 2.2 vCPU-hours."]}}